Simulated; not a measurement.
{"formula": "BaPdZn2Ga", "space_group": "P4/mmm", "property": "magnetic ground state among collinear orders", "method": {"name": "r²SCAN", "program": "dft", "known_error": "On metals with no moment on V to Ni or in an f shell in our tests, it told rightly whether a magnet has a net moment or is an antiferromagnet in 4 of 7, gave moments to 7 of 18 that have no magnetic order, and made weak magnets' moments several times too large. Its competing phases and elements may have used any of our builds. Put on one zero, their energies agreed within 0.13 meV per atom in nine of ten, but about one magnetic run in fifty ended in another state."}, "notes": ["The moments are spins alone, and a site's is that within a sphere whose radius is about 0.4 of its atom's shortest bond."], "caution": "Some of these results are doubtful; see the notes after them.", "structure": {"cell": {"a": 4.912, "c": 4.826}, "sites": [["Ba", "1a", 0, 0, 0], ["Pd", "1d", 0.5, 0.5, 0.5], ["Zn", "2e", 0, 0.5, 0.5], ["Ga", "1c", 0.5, 0.5, 0]], "relaxed_in": "r²SCAN", "starting_structure": "a calculated one from the Alexandria database"}, "values": {"magnetic_order": "ferromagnetic", "kind_of_order_is_decided_in_this_method": false, "net_moment_μB_per_formula_unit": 0.35, "magnetisation_T": 0.035, "site_moments_μB": {"Ba": 0.06, "Pd": 0.04}, "spin_polarisation_at_fermi_level_percent": -16, "list_of_orders": [{"order": "parallel spins", "energy_meV_per_magnetic_atom": -5.1}, {"order": "no moments", "energy_meV_per_magnetic_atom": 0}]}, "ground_state": {"method": "r²SCAN", "program": "dft", "energy_above_hull_meV_per_atom": 121}, "notes_on_the_results": {"notes": ["By their coarse meshes of k-points, the list's energies can be several meV off.", "The polarisation is averaged over about 0.1 eV, and is negative since it favours the minority spin.", "The magnetic order is undecided, since the lowest states are too close to rank with confidence. One of them has no moments, and the values are for another. DFT often gives a metal weak moments that the real one lacks, so this one's may not be real.", "This is the lowest state found from seven collinear starts. The list's distances and energies, per Pd, are from rougher runs with fewer k-points, on the structure relaxed from parallel spins. With the full k-points, and relaxed only where that promised a gain, the best other state lies 2.6 meV per Pd higher. Most of the moment lies outside the spheres of the atoms that count as magnetic, so these energies aren't couplings between those atoms' spins."]}}